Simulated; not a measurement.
{"title": "The residual resistivity of ZrAl (CrB type) with vacancies on sites of Zr, 6.2 for each 100 of all its sites, which is 12% of its Zr sites", "composition, at.%": {"Zr": 46.7, "Al": 53.3}, "the perfect crystal": "ZrAl (CrB type), Cmcm (63)", "series": ["The residual resistivity of ZrAl (CrB type) with vacancies on sites of Zr", "The residual resistivity of ZrAl (CrB type) with defects, about 6 for each 100 of all the crystal's sites", "The residual resistivity of aluminides with vacancies on sites of the other element, about 6 for each 100 of all the crystal's sites"], "method": "The Kubo–Greenwood formula, summed by our own script on the levels and velocities of plane-wave PAW DFT in VASP 6.6.1, in r²SCAN, PBEsol and LDA, all on structures that PBEsol relaxed at 400 eV on 2×2×2 k-points. Each method has one self-consistent run on each cell, on 8 other inequivalent k-points, at 400 eV, with a Gaussian smearing of 0.1 eV and the PBE PAW datasets Al and Zr_sv. The runs have no spin, and no moments were tried. A periodic cell conducts perfectly by itself, so each one's conductivity, as a mean over directions, was summed with an added scattering rate η of 0.1 to 0.5 eV (a Lorentzian's half width), and fitted to 1/(ρ + aη) + cη. The result is the cells' mean ρ, and the extrapolation is our own. The atoms are at rest, so it leaves out phonons, as well as grain boundaries, surfaces, spin–orbit coupling and localisation beyond the cell.", "structures found by": "Three supercells of different shapes each had 96 Zr and 96 Al sites. In each, 12 random Zr atoms were taken out. Each cell was shaken and relaxed on the learned potential PET-MAD, and PBEsol then relaxed its atoms and its cell. The disorder is frozen in, and wasn't annealed. We didn't calculate whether the crystal would hold so much, or would hold it in this form, so a real film may instead have other defects, clusters or a second phase.", "our tests": "We compared about 680 of our results with about 3 defects for each 100 sites, in PBEsol, with the dilute limit by another method and program, which they needn't match exactly. In hosts with ample carriers, about 530 defects with no spin gave a median of 0.99 times that limit, with four fifths between 0.78 and 1.22 times, and all between 0.3 and 2.5. Another 70 weak scatterers, whose limit is under 5 µΩ·cm, gave 0.8 to 2.3 times, and 34 that were run with spin 0.2 to 1.9. In semimetals and other hosts with few carriers, 46 gave 0.1 to 3.3 times. That leaves out the cases that we call unresolved and ten whose guests lay in another place, and no larger amount was compared. The functionals share these errors, so their spread is no bound on them.", "lab check": "This method narrowly passed its lab check on crystals. r²SCAN (or PBEsol, for three with moments) was off by a factor of 1.32 on average, where our limit for passing is 1.35, against the measured residual resistivities of 21 crystals with 2 to 26% of vacancies or solutes. It gave 0.6 to 1.3 times the measured value, but 3.5 times for one nitride whose perfect crystal is unstable. It put in the right order all ten pairs that differ only in amount, and whose measured values differ by over 20%. None had interstitials or exchanged atoms, and none was of NiAl, TiN, Ru, Mo, Rh or Ir.", "doubts": ["Some of these results are doubtful; see the notes after them."], "results": {"r²SCAN": {"the residual resistivity, in µΩ·cm": 163, "the same from each cell alone, µΩ·cm": [167, 159, 163], "the same from η of 0.2 to 0.6 eV, µΩ·cm": 164, "the same for the perfect crystal, which should give zero, µΩ·cm": 2.2, "states at the Fermi level, per eV and atom": 0.69, "the perfect crystal's states there": 0.55}, "PBEsol": {"the residual resistivity, in µΩ·cm": 158, "the same from each cell alone, µΩ·cm": [160, 154, 159], "the same from η of 0.2 to 0.6 eV, µΩ·cm": 158, "the same for the perfect crystal, which should give zero, µΩ·cm": 3.1, "states at the Fermi level, per eV and atom": 0.79, "the perfect crystal's states there": 0.63}, "LDA": {"the residual resistivity, in µΩ·cm": 156, "the same from each cell alone, µΩ·cm": [158, 153, 158], "the same from η of 0.2 to 0.6 eV, µΩ·cm": 157, "the same for the perfect crystal, which should give zero, µΩ·cm": 3.2, "states at the Fermi level, per eV and atom": 0.81, "the perfect crystal's states there": 0.67}}, "the methods' range, as % of their mean": 4, "the resistivity over the number of defects for each 100 of all the sites, µΩ·cm": {"r²SCAN": 26, "PBEsol": 25, "LDA": 25}, "each element's rough share of the states at the Fermi level within the atoms' spheres, in r²SCAN, %": {"Zr": 92, "Al": 8}, "the relaxed cells, in PBEsol": {"density, g/cm³": 4.74, "the perfect crystal's density, g/cm³": 5.11, "swelling over the perfect crystal with as many sites, % by volume (unsure by 0.5 points or more)": -2.6, "the largest principal strain of any cell against the perfect crystal, at equal volumes, % (unsure by up to 2 points)": 0.6, "rms move of the atoms from their sites, Å": 0.24, "shortest and typical distance from an atom of the first element to the nearest of the second, Å": {"Zr–Zr": [2.94, 3.17], "Zr–Al": [2.74, 2.83], "Al–Al": [2.51, 2.6]}}, "the first cell": {"vectors, Å": [[-6.563, 10.832, 8.456], [6.554, 10.827, -8.455], [-13.096, 0.004, -8.438]], "atoms, Å": [["Al", -8.1, 0.81, -5.22], ["Al", -14.69, 10.07, 1.09], ["Al", -6.6, 6.14, -9.53], ["Al", -13.17, 15.47, -3.24], ["Al", -12.77, 6.16, -1.04], ["Al", -12.77, 4.57, -3.09], ["Al", -11.47, 11.63, -1.06], ["Al", -11.3, 10.13, -3.19], ["Al", -11.19, 11.7, 3.27], ["Al", -11.44, 10.12, 1.1], ["Al", -10.31, 17.25, -5.73], ["Al", -9.18, 15.3, -7.06], ["Al", -9.73, 17.04, -1.18], ["Al", -9.69, 15.67, -3.45], ["Al", -9.95, 6.15, -5.35], ["Al", -9.81, 4.67, -7.45], ["Al", -9.74, 6.2, -0.98], ["Al", -10.04, 4.66, -3.15], ["Al", -8.37, 11.55, -5.27], ["Al", -8.28, 10.04, -7.37], ["Al", -8.17, 11.55, -1.11], ["Al", -8.46, 9.96, -3.26], ["Al", -8.31, 11.59, 3.22], ["Al", -8.11, 10.07, 1.05], ["Al", -1.8, 0.75, -1.06], ["Al", -8.28, 10.1, 5.3], ["Al", -7.0, 17.03, -5.18], ["Al", -6.37, 15.44, -7.36], ["Al", -6.79, 17.04, -1.22], ["Al", -6.93, 15.3, -3.27], ["Al", -0.19, 6.19, -5.22], ["Al", -6.57, 15.51, 1.03], ["Al", -6.43, 6.21, -5.29], ["Al", -6.37, 4.63, -7.36], ["Al", -6.85, 6.27, -0.98], ["Al", -6.43, 4.69, -3.19], ["Al", 0.06, 17.07, -5.18], ["Al", -6.75, 4.75, 1.11], ["Al", -5.12, 11.75, -9.55], ["Al", -5.03, 10.12, -11.62], ["Al", -4.82, 11.64, -5.28], ["Al", -4.9, 10.16, -7.41], ["Al", -4.91, 11.63, -1.04], ["Al", -4.76, 10.1, -3.17], ["Al", -4.91, 11.62, 3.19], ["Al", -5.01, 10.08, 1.06], ["Al", -17.91, 11.64, -1.04], ["Al", -4.89, 10.07, 5.33], ["Al", -2.89, 16.99, -5.28], ["Al", -3.39, 15.45, -7.41], ["Al", -3.41, 17.03, -1.04], ["Al", -2.9, 15.44, -2.99], ["Al", -3.39, 17.05, 3.14], ["Al", -3.38, 15.47, 1.01], ["Al", 1.96, 11.73, -9.55], ["Al", -4.77, 20.9, -3.14], ["Al", -3.18, 6.18, -5.13], ["Al", -3.54, 4.66, -7.32], ["Al", -3.14, 6.13, -1.12], ["Al", -3.65, 4.39, -3.29], ["Al", -3.55, 6.22, 3.35], ["Al", -3.26, 4.68, 1.15], ["Al", -1.67, 11.61, -9.56], ["Al", -1.56, 10.1, -11.6], ["Al", -1.61, 11.55, -5.29], ["Al", -1.66, 10.05, -7.45], ["Al", -1.6, 11.54, -1.02], ["Al", -1.61, 10.0, -3.13], ["Al", -14.8, 11.56, -5.26], ["Al", -1.68, 10.04, 1.1], ["Al", -14.71, 11.57, -1.05], ["Al", -14.79, 9.99, -3.16], ["Al", 0.47, 17.15, -0.87], ["Al", -0.02, 15.53, -2.98], ["Al", -13.1, 16.88, -5.49], ["Al", -13.66, 15.26, -7.7], ["Al", -0.37, 6.21, -1.13], ["Al", -0.16, 4.63, -3.17], ["Al", -12.98, 6.17, -5.22], ["Al", -13.28, 4.65, -7.41], ["Al", 1.5, 11.58, -5.26], ["Al", 1.69, 10.11, -7.4], ["Al", -11.53, 11.52, -9.5], ["Al", 1.48, 10.03, -3.18], ["Al", -11.25, 11.59, -5.28], ["Al", -11.15, 9.93, -7.3], ["Al", -9.92, 16.89, -9.32], ["Al", -9.98, 15.44, -11.52], ["Al", -5.03, 11.6, -13.73], ["Al", -11.39, 20.93, -7.41], ["Al", -9.69, 6.25, -9.53], ["Al", -9.8, 4.69, -11.6], ["Al", -7.84, 11.7, -13.58], ["Al", 4.94, 10.13, -7.31], ["Al", -7.95, 11.61, -9.59], ["Al", -7.98, 10.03, -11.66], ["Zr", -8.23, 3.71, -5.24], ["Zr", -8.04, 18.02, -7.59], ["Zr", -6.55, 9.0, -9.41], ["Zr", -13.07, 12.54, -3.24], ["Zr", -13.03, 9.09, -1.09], ["Zr", -11.41, 14.58, -1.24], ["Zr", -11.33, 7.33, -3.21], ["Zr", -4.98, 17.99, -7.06], ["Zr", -9.79, 20.02, -5.22], ["Zr", -9.77, 12.55, -7.56], ["Zr", -3.33, 9.14, -9.56], ["Zr", -9.77, 12.76, -3.13], ["Zr", -9.76, 1.76, -7.34], ["Zr", -9.83, 9.06, -0.96], ["Zr", -3.32, 12.6, -11.67], ["Zr", -8.14, 7.16, -7.32], ["Zr", -8.3, 14.48, -0.92], ["Zr", -8.21, 7.05, -3.29], ["Zr", -8.27, 14.43, 3.09], ["Zr", -1.83, 3.54, -1.09], ["Zr", -1.51, 18.08, -2.97], ["Zr", -6.47, 19.97, -5.22], ["Zr", -6.63, 12.58, -7.24], ["Zr", 0.08, 9.13, -9.52], ["Zr", -6.55, 12.43, -3.23], ["Zr", -0.04, 9.05, -5.36], ["Zr", -6.59, 12.62, 1.09], ["Zr", -6.49, 9.14, -5.25], ["Zr", -13.06, 12.58, 1.11], ["Zr", -6.54, 9.14, -1.2], ["Zr", -6.43, 1.83, -3.12], ["Zr", -6.58, 9.13, 3.24], ["Zr", -0.02, 12.58, -7.48], ["Zr", -11.55, 17.99, -3.2], ["Zr", -4.8, 14.63, -5.06], ["Zr", -4.87, 7.25, -7.49], ["Zr", -5.06, 14.56, -1.24], ["Zr", -4.98, 7.24, -3.02], ["Zr", -4.98, 14.53, 3.22], ["Zr", -4.91, 7.15, 0.96], ["Zr", -11.53, 3.78, -9.51], ["Zr", -9.77, 8.98, 3.13], ["Zr", -3.27, 12.59, -7.43], ["Zr", -3.23, 19.84, -0.96], ["Zr", -3.23, 12.6, -3.14], ["Zr", 3.29, 9.15, -5.22], ["Zr", -3.27, 12.6, 1.05], ["Zr", -5.03, 3.84, -0.89], ["Zr", -4.86, 17.86, -3.29], ["Zr", -3.26, 9.07, -5.31], ["Zr", -9.78, 12.59, 0.96], ["Zr", -3.3, 9.03, -0.99], ["Zr", -3.37, 9.06, 3.17], ["Zr", 3.35, 12.59, -7.17], ["Zr", -8.2, 3.62, -1.2], ["Zr", -1.61, 14.39, -5.25], ["Zr", -1.7, 7.12, -7.41], ["Zr", -14.82, 14.48, -5.27], ["Zr", -1.72, 7.14, 1.27], ["Zr", -8.13, 3.64, -9.49], ["Zr", -14.65, 7.03, -3.05], ["Zr", -0.07, 20.05, -1.02], ["Zr", -0.05, 12.64, -3.12], ["Zr", -6.41, 8.91, -13.86], ["Zr", -13.02, 12.42, -7.29], ["Zr", 0.04, 9.06, -0.92], ["Zr", -6.57, 12.57, 5.33], ["Zr", -13.07, 9.1, -5.28], ["Zr", -13.12, 1.77, -7.52], ["Zr", 1.54, 14.46, -5.31], ["Zr", 1.51, 7.17, -7.42], ["Zr", -11.38, 14.37, -9.28], ["Zr", 1.58, 7.12, -3.11], ["Zr", -11.51, 14.46, -5.37], ["Zr", -11.57, 7.06, -7.54], ["Zr", -16.37, 8.97, -1.01], ["Zr", -9.85, 12.5, -11.61], ["Zr", -11.48, 3.63, -5.44], ["Zr", -9.78, 9.16, -9.64], ["Zr", -16.35, 12.63, -3.16], ["Zr", -14.75, 3.78, -5.11], ["Zr", -1.69, 18.08, 1.04], ["Zr", -8.14, 14.55, -9.58], ["Zr", -8.13, 7.15, -11.76]]}, "notes_on_the_results": {"doubts": ["These vacancies began as plain ones. In our other runs a lone one on some or all of those sites is only metastable, as it's lower once an atom of the other element has moved into it. We didn't calculate that form's resistivity.", "In the relaxation up to 10 of a cell's atoms on sites moved by over 0.6 Å, so many of its defects may have changed their form, and the name says only how they began."]}, "run_times": ["relaxations with the learned potential PET-MAD, and not DFT, 4 runs (180 to 192 atoms): 34 to 67 s each on 4 vCPUs (AMD EPYC).", "PBEsol relaxation, in VASP, 4 runs (180 to 192 atoms): 2,532 to 4,864 s each on 32 vCPUs (AMD EPYC).", "r²SCAN single point with optical matrix elements, in VASP, 6 runs (180 to 192 atoms): 3,391 to 5,322 s each on 32 vCPUs (AMD EPYC, Intel Xeon).", "PBEsol single point with optical matrix elements, in VASP, 6 runs (180 to 192 atoms): 1,561 to 2,807 s each on 32 vCPUs (AMD EPYC, Intel Xeon).", "LDA single point with optical matrix elements, in VASP, 6 runs (180 to 192 atoms): 1,506 to 2,437 s each on 32 vCPUs (AMD EPYC, Intel Xeon)."]}